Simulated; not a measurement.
{"series": "on several surfaces: SiH₂Cl₂ dissociates at its bond to Cl", "what_changes": "the surface", "about": "These values are gathered from the members' own records, and the series may have further members that aren't given here. A pair of members is compared in the methods that have both. The methods disagree on it if two put it in opposite orders, each by more than any stated margin, and it's otherwise too close to tell if one is within that margin. Signs are counted likewise. A percentage is null where the mean size is within the margin. Agreement between methods doesn't show that they're right.", "quantities": [{"quantity": "the barrier from the lowest earlier minimum on the surface to the saddle, in eV", "methods_and_checks": ["Plane-wave PAW DFT on slabs in VASP 6.6.1, with no zero-point terms. A learned potential proposed the structures, r²SCAN+rVV10 converged them, and any other method is a single point on those. This sort of step missed our check against measurements. Against 2 measured activation energies of water's and methanol's sticking on Si(001), with zero-point terms added, r²SCAN+rVV10 was off by 0.45 eV on average (123% of their mean size), and too low in each. On the same structures the error was 0.27 eV (74%) in HSE06-D3(BJ), 0.33 eV (92%) in rev-vdW-DF2, 0.15 eV (40%) in RPBE. An apparent activation energy of sticking is only a rough measure of the saddle's energy from the gas. No precursor was checked. These checks, and any counts of repeated searches, are from calculations in our DFT code, another code. On our DFT code's structures for 81 cases, VASP's barriers and energies differed from that code's by a mean 0.016 eV in r²SCAN+rVV10 (1.4% of their mean size), by 0.009 eV or less in HSE06-D3(BJ) and RPBE (under 1%), and by 0.031 eV in rev-vdW-DF2 (3%). In the 38 quickest of 64 cases that were repeated whole, r²SCAN+rVV10's values differed by a median 0.013 eV (1%). But three of those searches ended with another path or site, and had values up to fourfold, or 1.5 eV, apart. RPBE has no dispersion term, so can put a state that dispersion binds, as it does a large adsorbed molecule, far too high. The methods' agreement is therefore also counted without it."], "members": [{"member": "bare Si(100), with buckled dimers (p(2×2))", "note": "Its own record lists a doubt.", "r²SCAN+rVV10": 0.07, "HSE06-D3(BJ)": 0.05, "rev-vdW-DF2": 0.08, "RPBE": 0.11}, {"member": "bare amorphous InGaZnO₄", "note": "A path with no barrier was found."}, {"member": "bare anatase TiO₂(101)", "note": "Its own record lists a doubt.", "r²SCAN+rVV10": 0.32, "HSE06-D3(BJ)": 0.26, "rev-vdW-DF2": 0.28, "RPBE": 0.23}, {"member": "bare monoclinic ZrO₂(-111)", "note": "A path with no barrier was found."}, {"member": "bare wurtzite ZnO(10-10)", "note": "A path with no barrier was found. "}, {"member": "bare α-Al₂O₃(0001)", "r²SCAN+rVV10": 0.22, "HSE06-D3(BJ)": 0.21, "rev-vdW-DF2": 0.16, "RPBE": 0.19}, {"member": "bare β-Si₃N₄(0001)", "note": "A path with no barrier was found."}], "agreement": {"margin": 0.03, "all methods but RPBE": {"on_each_member's_sign": {"agree": 3, "disagree": 0}, "on_each_pair's_order": {"agree": 3, "disagree": 0}}, "all methods": {"on_each_member's_sign": {"agree": 3, "disagree": 0}, "on_each_pair's_order": {"agree": 3, "disagree": 0}}, "HSE06-D3(BJ) against r²SCAN+rVV10": {"on_each_member's_sign": {"agree": 3, "disagree": 0}, "on_each_pair's_order": {"agree": 3, "disagree": 0}, "mean_difference": -0.03, "mean_absolute_difference_as_percent_of_the_mean_size": 14.8, "mean_absolute_difference_in_changes_between_members_as_percent_of_their_mean_size": 20.0}, "rev-vdW-DF2 against r²SCAN+rVV10": {"on_each_member's_sign": {"agree": 3, "disagree": 0}, "on_each_pair's_order": {"agree": 3, "disagree": 0}, "mean_difference": -0.03, "mean_absolute_difference_as_percent_of_the_mean_size": 18.0, "mean_absolute_difference_in_changes_between_members_as_percent_of_their_mean_size": 28.0}, "RPBE against r²SCAN+rVV10": {"on_each_member's_sign": {"agree": 3, "disagree": 0}, "on_each_pair's_order": {"agree": 3, "disagree": 0}, "mean_difference": -0.0267, "mean_absolute_difference_as_percent_of_the_mean_size": 26.2, "mean_absolute_difference_in_changes_between_members_as_percent_of_their_mean_size": 52.0}}}, {"quantity": "the largest rise on the whole way from the reactants to the products, any desorption included, in eV", "methods_and_checks": ["Plane-wave PAW DFT on slabs in VASP 6.6.1, with no zero-point terms. A learned potential proposed the structures, r²SCAN+rVV10 converged them, and any other method is a single point on those. This sort of step missed our check against measurements. Against 2 measured activation energies of water's and methanol's sticking on Si(001), with zero-point terms added, r²SCAN+rVV10 was off by 0.45 eV on average (123% of their mean size), and too low in each. On the same structures the error was 0.27 eV (74%) in HSE06-D3(BJ), 0.33 eV (92%) in rev-vdW-DF2, 0.15 eV (40%) in RPBE. An apparent activation energy of sticking is only a rough measure of the saddle's energy from the gas. No precursor was checked. These checks, and any counts of repeated searches, are from calculations in our DFT code, another code. On our DFT code's structures for 81 cases, VASP's barriers and energies differed from that code's by a mean 0.016 eV in r²SCAN+rVV10 (1.4% of their mean size), by 0.009 eV or less in HSE06-D3(BJ) and RPBE (under 1%), and by 0.031 eV in rev-vdW-DF2 (3%). In the 38 quickest of 64 cases that were repeated whole, r²SCAN+rVV10's values differed by a median 0.013 eV (1%). But three of those searches ended with another path or site, and had values up to fourfold, or 1.5 eV, apart. RPBE has no dispersion term, so can put a state that dispersion binds, as it does a large adsorbed molecule, far too high. The methods' agreement is therefore also counted without it."], "members": [{"member": "bare Si(100), with buckled dimers (p(2×2))", "note": "Its own record lists a doubt.", "r²SCAN+rVV10": 0.07, "HSE06-D3(BJ)": 0.05, "rev-vdW-DF2": 0.08, "RPBE": 0.21}, {"member": "bare amorphous InGaZnO₄", "note": "A path with no barrier was found. The rise from the adsorbed complex is unknown."}, {"member": "bare anatase TiO₂(101)", "note": "Its own record lists a doubt.", "r²SCAN+rVV10": 0.32, "HSE06-D3(BJ)": 0.26, "rev-vdW-DF2": 0.28, "RPBE": 0.52}, {"member": "bare monoclinic ZrO₂(-111)", "note": "A path with no barrier was found. The rise from the adsorbed complex is unknown."}, {"member": "bare wurtzite ZnO(10-10)", "note": "A path with no barrier was found. The rise from the adsorbed complex is unknown."}, {"member": "bare α-Al₂O₃(0001)", "r²SCAN+rVV10": 0.22, "HSE06-D3(BJ)": 0.21, "rev-vdW-DF2": 0.16, "RPBE": 0.19}, {"member": "bare β-Si₃N₄(0001)", "note": "A path with no barrier was found. The rise from the adsorbed complex is unknown."}], "agreement": {"margin": 0.03, "all methods but RPBE": {"on_each_member's_sign": {"agree": 3, "disagree": 0}, "on_each_pair's_order": {"agree": 3, "disagree": 0}}, "all methods": {"on_each_member's_sign": {"agree": 3, "disagree": 0}, "on_each_pair's_order": {"agree": 2, "disagree": 0, "too_close_to_tell": 1}}, "HSE06-D3(BJ) against r²SCAN+rVV10": {"on_each_member's_sign": {"agree": 3, "disagree": 0}, "on_each_pair's_order": {"agree": 3, "disagree": 0}, "mean_difference": -0.03, "mean_absolute_difference_as_percent_of_the_mean_size": 14.8, "mean_absolute_difference_in_changes_between_members_as_percent_of_their_mean_size": 20.0}, "rev-vdW-DF2 against r²SCAN+rVV10": {"on_each_member's_sign": {"agree": 3, "disagree": 0}, "on_each_pair's_order": {"agree": 3, "disagree": 0}, "mean_difference": -0.03, "mean_absolute_difference_as_percent_of_the_mean_size": 18.0, "mean_absolute_difference_in_changes_between_members_as_percent_of_their_mean_size": 28.0}, "RPBE against r²SCAN+rVV10": {"on_each_member's_sign": {"agree": 3, "disagree": 0}, "on_each_pair's_order": {"agree": 2, "disagree": 0, "too_close_to_tell": 1}, "mean_difference": 0.103, "mean_absolute_difference_as_percent_of_the_mean_size": 60.7, "mean_absolute_difference_in_changes_between_members_as_percent_of_their_mean_size": 92.0}}}, {"quantity": "the saddle's energy from the gas, in eV", "methods_and_checks": ["Plane-wave PAW DFT on slabs in VASP 6.6.1, with no zero-point terms. A learned potential proposed the structures, r²SCAN+rVV10 converged them, and any other method is a single point on those. This sort of step missed our check against measurements. Against 2 measured activation energies of water's and methanol's sticking on Si(001), with zero-point terms added, r²SCAN+rVV10 was off by 0.45 eV on average (123% of their mean size), and too low in each. On the same structures the error was 0.27 eV (74%) in HSE06-D3(BJ), 0.33 eV (92%) in rev-vdW-DF2, 0.15 eV (40%) in RPBE. An apparent activation energy of sticking is only a rough measure of the saddle's energy from the gas. No precursor was checked. These checks, and any counts of repeated searches, are from calculations in our DFT code, another code. On our DFT code's structures for 81 cases, VASP's barriers and energies differed from that code's by a mean 0.016 eV in r²SCAN+rVV10 (1.4% of their mean size), by 0.009 eV or less in HSE06-D3(BJ) and RPBE (under 1%), and by 0.031 eV in rev-vdW-DF2 (3%). In the 38 quickest of 64 cases that were repeated whole, r²SCAN+rVV10's values differed by a median 0.013 eV (1%). But three of those searches ended with another path or site, and had values up to fourfold, or 1.5 eV, apart. RPBE has no dispersion term, so can put a state that dispersion binds, as it does a large adsorbed molecule, far too high. The methods' agreement is therefore also counted without it."], "members": [{"member": "bare Si(100), with buckled dimers (p(2×2))", "note": "Its own record lists a doubt.", "r²SCAN+rVV10": -0.4, "HSE06-D3(BJ)": -0.54, "rev-vdW-DF2": -0.39, "RPBE": 0.21}, {"member": "bare amorphous InGaZnO₄", "note": "A path with no barrier was found."}, {"member": "bare anatase TiO₂(101)", "note": "Its own record lists a doubt.", "r²SCAN+rVV10": -0.43, "HSE06-D3(BJ)": -0.59, "rev-vdW-DF2": -0.35, "RPBE": 0.52}, {"member": "bare monoclinic ZrO₂(-111)", "note": "A path with no barrier was found."}, {"member": "bare wurtzite ZnO(10-10)", "note": "A path with no barrier was found. "}, {"member": "bare α-Al₂O₃(0001)", "r²SCAN+rVV10": -0.73, "HSE06-D3(BJ)": -0.88, "rev-vdW-DF2": -0.71, "RPBE": 0.2}, {"member": "bare β-Si₃N₄(0001)", "note": "A path with no barrier was found."}], "agreement": {"margin": 0.03, "all methods but RPBE": {"on_each_member's_sign": {"agree": 3, "disagree": 0}, "on_each_pair's_order": {"agree": 2, "disagree": 1}}, "all methods": {"on_each_member's_sign": {"agree": 0, "disagree": 3}, "on_each_pair's_order": {"agree": 1, "disagree": 1, "too_close_to_tell": 1}}, "HSE06-D3(BJ) against r²SCAN+rVV10": {"on_each_member's_sign": {"agree": 3, "disagree": 0}, "on_each_pair's_order": {"agree": 2, "disagree": 0, "too_close_to_tell": 1}, "mean_difference": -0.15, "mean_absolute_difference_as_percent_of_the_mean_size": 28.8, "mean_absolute_difference_in_changes_between_members_as_percent_of_their_mean_size": 6.1}, "rev-vdW-DF2 against r²SCAN+rVV10": {"on_each_member's_sign": {"agree": 3, "disagree": 0}, "on_each_pair's_order": {"agree": 2, "disagree": 0, "too_close_to_tell": 1}, "mean_difference": 0.0367, "mean_absolute_difference_as_percent_of_the_mean_size": 7.1, "mean_absolute_difference_in_changes_between_members_as_percent_of_their_mean_size": 21.2}, "RPBE against r²SCAN+rVV10": {"on_each_member's_sign": {"agree": 0, "disagree": 3}, "on_each_pair's_order": {"agree": 1, "disagree": 0, "too_close_to_tell": 2}, "mean_difference": 0.83, "mean_absolute_difference_as_percent_of_the_mean_size": 159.6, "mean_absolute_difference_in_changes_between_members_as_percent_of_their_mean_size": 103.0}}}, {"quantity": "the adsorption energy, in eV", "methods_and_checks": ["Plane-wave PAW DFT on slabs in VASP 6.6.1, with no zero-point terms. A learned potential proposed the structures, r²SCAN+rVV10 converged them, and any other method is a single point on those. This sort of step missed our check against measurements. Against 2 measured activation energies of water's and methanol's sticking on Si(001), with zero-point terms added, r²SCAN+rVV10 was off by 0.45 eV on average (123% of their mean size), and too low in each. On the same structures the error was 0.27 eV (74%) in HSE06-D3(BJ), 0.33 eV (92%) in rev-vdW-DF2, 0.15 eV (40%) in RPBE. An apparent activation energy of sticking is only a rough measure of the saddle's energy from the gas. No precursor was checked. These checks, and any counts of repeated searches, are from calculations in our DFT code, another code. On our DFT code's structures for 81 cases, VASP's barriers and energies differed from that code's by a mean 0.016 eV in r²SCAN+rVV10 (1.4% of their mean size), by 0.009 eV or less in HSE06-D3(BJ) and RPBE (under 1%), and by 0.031 eV in rev-vdW-DF2 (3%). In the 38 quickest of 64 cases that were repeated whole, r²SCAN+rVV10's values differed by a median 0.013 eV (1%). But three of those searches ended with another path or site, and had values up to fourfold, or 1.5 eV, apart. RPBE has no dispersion term, so can put a state that dispersion binds, as it does a large adsorbed molecule, far too high. The methods' agreement is therefore also counted without it."], "members": [{"member": "bare Si(100), with buckled dimers (p(2×2))", "note": "Its own record lists a doubt.", "r²SCAN+rVV10": -0.47, "HSE06-D3(BJ)": -0.59, "rev-vdW-DF2": -0.47, "RPBE": 0.1}, {"member": "bare amorphous InGaZnO₄", "note": "Its own record lists a doubt. A deeper minimum, in which a bond had already parted, isn't counted. It lies at whichever site of one amorphous patch its own search chose, so a difference from another member can be that of their sites.", "r²SCAN+rVV10": -1.19, "HSE06-D3(BJ)": -1.26, "rev-vdW-DF2": -1.0, "RPBE": -0.3}, {"member": "bare anatase TiO₂(101)", "note": "Its own record lists a doubt.", "r²SCAN+rVV10": -0.75, "HSE06-D3(BJ)": -0.85, "rev-vdW-DF2": -0.63, "RPBE": 0.29}, {"member": "bare monoclinic ZrO₂(-111)", "note": "Its own record lists a doubt. A deeper minimum, in which a bond had already parted, isn't counted.", "r²SCAN+rVV10": -1.5, "HSE06-D3(BJ)": -1.74, "rev-vdW-DF2": -1.25, "RPBE": -0.01}, {"member": "bare wurtzite ZnO(10-10)", "note": "Its own record lists a doubt. In its adsorbed state a bond of the surface's own has already changed. In its adsorbed state a bond of the gas is already over 20% longer.", "r²SCAN+rVV10": -2.72, "HSE06-D3(BJ)": -2.89, "rev-vdW-DF2": -2.41, "RPBE": -1.56}, {"member": "bare α-Al₂O₃(0001)", "r²SCAN+rVV10": -0.95, "HSE06-D3(BJ)": -1.09, "rev-vdW-DF2": -0.87, "RPBE": 0.01}, {"member": "bare β-Si₃N₄(0001)", "note": "In its adsorbed state a bond of the gas is already over 20% longer.", "r²SCAN+rVV10": -3.51, "HSE06-D3(BJ)": -3.75, "rev-vdW-DF2": -3.28, "RPBE": -1.92}], "agreement": {"margin": 0.03, "all methods but RPBE": {"on_each_member's_sign": {"agree": 7, "disagree": 0}, "on_each_pair's_order": {"agree": 21, "disagree": 0}}, "all methods": {"on_each_member's_sign": {"agree": 3, "disagree": 2, "too_close_to_tell": 2}, "on_each_pair's_order": {"agree": 18, "disagree": 2, "too_close_to_tell": 1}}, "HSE06-D3(BJ) against r²SCAN+rVV10": {"on_each_member's_sign": {"agree": 7, "disagree": 0}, "on_each_pair's_order": {"agree": 21, "disagree": 0}, "mean_difference": -0.154, "mean_absolute_difference_as_percent_of_the_mean_size": 9.7, "mean_absolute_difference_in_changes_between_members_as_percent_of_their_mean_size": 6.2}, "rev-vdW-DF2 against r²SCAN+rVV10": {"on_each_member's_sign": {"agree": 7, "disagree": 0}, "on_each_pair's_order": {"agree": 21, "disagree": 0}, "mean_difference": 0.169, "mean_absolute_difference_as_percent_of_the_mean_size": 10.6, "mean_absolute_difference_in_changes_between_members_as_percent_of_their_mean_size": 10.1}, "RPBE against r²SCAN+rVV10": {"on_each_member's_sign": {"agree": 3, "disagree": 2, "too_close_to_tell": 2}, "on_each_pair's_order": {"agree": 18, "disagree": 2, "too_close_to_tell": 1}, "mean_difference": 1.1, "mean_absolute_difference_as_percent_of_the_mean_size": 69.4, "mean_absolute_difference_in_changes_between_members_as_percent_of_their_mean_size": 32.8}}}, {"quantity": "the reaction energy, in eV", "methods_and_checks": ["Plane-wave PAW DFT on slabs in VASP 6.6.1, with no zero-point terms. A learned potential proposed the structures, r²SCAN+rVV10 converged them, and any other method is a single point on those. This sort of step missed our check against measurements. Against 2 measured activation energies of water's and methanol's sticking on Si(001), with zero-point terms added, r²SCAN+rVV10 was off by 0.45 eV on average (123% of their mean size), and too low in each. On the same structures the error was 0.27 eV (74%) in HSE06-D3(BJ), 0.33 eV (92%) in rev-vdW-DF2, 0.15 eV (40%) in RPBE. An apparent activation energy of sticking is only a rough measure of the saddle's energy from the gas. No precursor was checked. These checks, and any counts of repeated searches, are from calculations in our DFT code, another code. On our DFT code's structures for 81 cases, VASP's barriers and energies differed from that code's by a mean 0.016 eV in r²SCAN+rVV10 (1.4% of their mean size), by 0.009 eV or less in HSE06-D3(BJ) and RPBE (under 1%), and by 0.031 eV in rev-vdW-DF2 (3%). In the 38 quickest of 64 cases that were repeated whole, r²SCAN+rVV10's values differed by a median 0.013 eV (1%). But three of those searches ended with another path or site, and had values up to fourfold, or 1.5 eV, apart. RPBE has no dispersion term, so can put a state that dispersion binds, as it does a large adsorbed molecule, far too high. The methods' agreement is therefore also counted without it."], "members": [{"member": "bare Si(100), with buckled dimers (p(2×2))", "note": "Its own record lists a doubt.", "r²SCAN+rVV10": -2.41, "HSE06-D3(BJ)": -2.55, "rev-vdW-DF2": -2.26, "RPBE": -1.55}, {"member": "bare amorphous InGaZnO₄", "note": "Its own record lists a doubt. A deeper minimum, in which a bond had already parted, isn't counted. It lies at whichever site of one amorphous patch its own search chose, so a difference from another member can be that of their sites.", "r²SCAN+rVV10": -2.94, "HSE06-D3(BJ)": -3.07, "rev-vdW-DF2": -2.56, "RPBE": -1.74}, {"member": "bare anatase TiO₂(101)", "note": "Its own record lists a doubt.", "r²SCAN+rVV10": -1.55, "HSE06-D3(BJ)": -1.69, "rev-vdW-DF2": -1.3, "RPBE": -0.08}, {"member": "bare monoclinic ZrO₂(-111)", "note": "Its own record lists a doubt. A deeper minimum, in which a bond had already parted, isn't counted.", "r²SCAN+rVV10": -2.62, "HSE06-D3(BJ)": -2.78, "rev-vdW-DF2": -2.32, "RPBE": -0.95}, {"member": "bare wurtzite ZnO(10-10)", "note": "Its own record lists a doubt. In its adsorbed state a bond of the gas is already over 20% longer.", "r²SCAN+rVV10": -2.72, "HSE06-D3(BJ)": -2.81, "rev-vdW-DF2": -2.4, "RPBE": -1.43}, {"member": "bare α-Al₂O₃(0001)", "r²SCAN+rVV10": -2.44, "HSE06-D3(BJ)": -2.58, "rev-vdW-DF2": -2.25, "RPBE": -1.27}, {"member": "bare β-Si₃N₄(0001)", "note": "In its adsorbed state a bond of the gas is already over 20% longer.", "r²SCAN+rVV10": -4.04, "HSE06-D3(BJ)": -4.3, "rev-vdW-DF2": -3.77, "RPBE": -2.46}], "agreement": {"margin": 0.03, "all methods but RPBE": {"on_each_member's_sign": {"agree": 7, "disagree": 0}, "on_each_pair's_order": {"agree": 19, "disagree": 0, "too_close_to_tell": 2}}, "all methods": {"on_each_member's_sign": {"agree": 7, "disagree": 0}, "on_each_pair's_order": {"agree": 16, "disagree": 3, "too_close_to_tell": 2}}, "HSE06-D3(BJ) against r²SCAN+rVV10": {"on_each_member's_sign": {"agree": 7, "disagree": 0}, "on_each_pair's_order": {"agree": 19, "disagree": 0, "too_close_to_tell": 2}, "mean_difference": -0.151, "mean_absolute_difference_as_percent_of_the_mean_size": 5.7, "mean_absolute_difference_in_changes_between_members_as_percent_of_their_mean_size": 6.5}, "rev-vdW-DF2 against r²SCAN+rVV10": {"on_each_member's_sign": {"agree": 7, "disagree": 0}, "on_each_pair's_order": {"agree": 20, "disagree": 0, "too_close_to_tell": 1}, "mean_difference": 0.266, "mean_absolute_difference_as_percent_of_the_mean_size": 9.9, "mean_absolute_difference_in_changes_between_members_as_percent_of_their_mean_size": 11.4}, "RPBE against r²SCAN+rVV10": {"on_each_member's_sign": {"agree": 7, "disagree": 0}, "on_each_pair's_order": {"agree": 17, "disagree": 3, "too_close_to_tell": 1}, "mean_difference": 1.32, "mean_absolute_difference_as_percent_of_the_mean_size": 49.4, "mean_absolute_difference_in_changes_between_members_as_percent_of_their_mean_size": 40.0}}}]}